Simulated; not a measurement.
{"material": "amorphous SiO₂/largely crystalline HfO₂ with an oxide layer of 75% Al and 25% V", "family": "dipole layers between amorphous silica and largely crystalline hafnia", "design": {"dopant": "V", "codopant": "Al", "share": 75}, "added_cations_1e14_per_cm2": {"Al": 5.44, "V": 1.81}, "method": "Learned potentials made this structure. NEP89 quenched the two films, and PET-MAD relaxed them, and then, with every mass set to 25 u, melted the middle of the stack at 5000 K, held it at 3200 K for 4.5 ps, cooled it to 1400 K in 9 ps and then to 100 K, and relaxed it. r²SCAN at 500 eV (PAW, Γ point, dipole correction) then relaxed it for up to 12 steps, towards 0.12 eV/Å. Atoms tagged 0 stayed where the potentials put them, and those tagged 2 moved as one body. The undoped stacks' and crystalline oxides' values were calculated beforehand in the DFT code, with the same PAW files. A threshold shift is the vacuum step of a blank, which is the same stack with a layer of HfO₂, less this stack's.", "check_against_measurements": "This method missed its check: for six elements, differences between mean shifts were 0.32 V off, where 0.25 was allowed and predicting no change gives 0.44. That supports a large change's direction, and not its size. The other quantities are unchecked. Measured with Al alone, in other stacks: +40 mV for each 10¹⁴/cm² (Suarez-Segovia et al., IEEE Electron Device Letters), and +0.12 V for 0.56 nm of its oxide (Zheng et al., IEEE Transactions on Electron Devices, 2022). No measured shift was compared for V.", "limits": "There is no silicon channel, gate metal or fixed charge, and the layer was put at the interface by hand. The potentials have no explicit long-range electrostatics. PET-MAD's energies favour large dipoles more than r²SCAN's do, so it probably exaggerates differences between layers. The slab's free faces can set its gap. The melt's height is fixed by an assumed volume for each oxide, which the added thickness mostly repeats.", "note": "This is one small glass. Its step scatters from glass to glass by 0.6 to 1.2 V, depending on the layer, so only the mean of many is a prediction. A state's shares are as the DFT code divides it among the atoms, and another division would give other shares.", "zero_of_the_shifts": "The blank only adds HfO₂ to HfO₂, which should shift nothing, yet its vacuum step lies 0.26 ± 0.05 V from that of the stack with no layer, for an unknown cause. So the zero of these shifts is unsure by about that much, and those from the blank were mostly more negative than the measured ones.", "threshold_shift_of_all_cells_V": {"mean": 0.284, "standard_error": 0.077, "cells": 127, "mean_from_the_stack_with_no_layer": 0.555}, "r2SCAN": {"vacuum_step_hafnia_less_silica_eV": -2.172, "slab_gap_eV": 2.85, "highest_filled_state_shares": {"Si": 0.02, "O": 0.95, "Hf": 0.02, "V": 0.0, "Al": 0.02}, "lowest_empty_state_shares": {"Si": 0.01, "O": 0.28, "Hf": 0.02, "V": 0.68, "Al": 0.01}, "threshold_shift_V": 0.478, "largest_force_left_eV_per_angstrom": 0.115, "dopants": {"Al": {"effective_coordination_number": 4.02, "oxygen_bond_angstrom": 1.795, "share_of_its_oxygens_on_Si": 0.4, "share_of_its_oxygens_on_Hf": 0.45}, "V": {"effective_coordination_number": 3.88, "oxygen_bond_angstrom": 1.695, "share_of_its_oxygens_on_Si": 0.25, "share_of_its_oxygens_on_Hf": 0.38}}, "Si_O_Si_bridges": 42, "oxygens_on_one_Si": 12, "O_O_bonds": 0}, "structure_from_the_learned_potentials": {"cell_angstrom": [10.5, 10.5, 29.0], "elements": "Si O O O O O Si O O O O O Si Si O Si O O O Si O O O Si O Si Si Si O O Si Si O Si Si Si O O O Si Si O Si O O Si O O O O O Si O Si O O O O Si O Si O Si O O O O O O O O O O O O O O O Hf Hf O O O O O Hf Hf Hf Hf O O O O O O O Hf O Hf Hf O Hf O Hf Hf O O O O O Hf O O O O O O Hf O O O Hf O O Hf Hf O Hf O O Hf O Hf Hf O Hf O O O O O O Hf Hf O O V O Al O O O Al O O Al O O Al O O Al O V Al O", "tags": "1101111100111111100001001000011101100010000010000010101010100010111001111112221212212121112122112122222122211121121221121211111222122122111222111111111111111111111111", "positions_angstrom": [[9.789, 2.596, 11.46], [1.416, 5.384, 13.103], [5.498, 1.942, 7.825], [5.452, 7.562, 11.907], [0.114, 6.85, 14.806], [3.668, 8.014, 9.934], [2.577, 6.932, 9.431], [2.726, 3.647, 11.598], [8.62, 5.064, 6.725], [3.021, 6.167, 8.032], [3.005, 1.142, 12.181], [7.053, 4.211, 11.089], [5.038, 8.516, 10.649], [0.17, 7.837, 16.157], [3.953, 5.685, 12.811], [6.752, 8.052, 14.962], [8.914, 3.975, 17.819], [2.45, 4.68, 5.822], [6.457, 4.384, 8.054], [3.416, 8.642, 6.286], [3.221, 0.674, 7.465], [8.222, 5.797, 9.355], [1.993, 8.897, 7.082], [6.089, 3.212, 7.003], [8.763, 5.968, 12.175], [8.752, 9.887, 7.347], [2.376, 6.126, 6.517], [6.188, 8.374, 7.837], [5.011, 3.895, 5.999], [3.893, 1.554, 9.9], [2.6, 5.202, 12.039], [4.397, 1.036, 11.336], [9.232, 0.253, 6.048], [8.422, 5.116, 10.842], [6.874, 2.971, 12.113], [0.744, 7.982, 7.609], [3.233, 3.182, 7.818], [9.786, 8.64, 7.52], [1.133, 7.625, 9.139], [7.53, 5.58, 7.841], [8.826, 3.444, 6.627], [0.48, 1.343, 7.665], [0.002, 1.269, 6.106], [3.533, 9.895, 5.256], [2.347, 5.934, 10.647], [3.462, 3.5, 6.219], [7.404, 2.807, 6.155], [4.726, 8.61, 7.22], [8.807, 0.345, 8.667], [3.287, 2.171, 5.312], [3.523, 8.22, 13.672], [3.953, 1.818, 8.367], [0.508, 2.364, 12.486], [2.821, 0.724, 5.859], [9.679, 4.063, 10.805], [9.991, 2.781, 5.699], [5.642, 1.967, 11.804], [9.069, 2.975, 8.169], [4.59, 7.112, 13.228], [6.768, 6.92, 7.419], [9.789, 1.638, 8.726], [0.836, 6.633, 6.679], [2.121, 2.469, 12.502], [7.237, 9.408, 7.173], [4.868, 10.011, 11.237], [10.267, 1.66, 10.235], [1.591, 8.588, 16.199], [3.229, 7.18, 5.605], [1.272, 0.677, 5.345], [8.341, 2.211, 12.131], [0.944, 0.548, 15.117], [6.145, 8.515, 9.458], [8.875, 5.29, 20.071], [8.356, 7.093, 18.336], [8.862, 2.015, 19.879], [10.039, 5.379, 23.695], [1.982, 5.385, 23.734], [7.55, 3.637, 21.926], [2.396, 1.923, 18.527], [0.834, 0.129, 23.315], [7.2, 2.389, 15.992], [10.077, 3.628, 21.737], [1.984, 8.878, 23.734], [8.932, 8.943, 20.055], [4.784, 5.391, 23.676], [10.376, 0.027, 19.627], [3.415, 8.884, 22.2], [10.184, 3.671, 19.65], [1.954, 5.235, 17.72], [3.648, 8.87, 20.026], [4.786, 1.89, 23.678], [0.873, 5.431, 19.503], [10.076, 7.131, 21.738], [4.825, 7.136, 21.717], [0.99, 1.798, 19.994], [6.56, 0.492, 18.458], [8.667, 5.386, 22.222], [5.458, 6.351, 17.716], [8.667, 1.887, 22.222], [0.835, 7.131, 23.316], [7.552, 7.138, 21.926], [6.075, 0.139, 23.309], [4.784, 8.888, 23.674], [2.488, 8.989, 17.917], [0.836, 3.63, 23.317], [2.296, 0.131, 21.916], [4.824, 3.634, 21.721], [6.14, 5.505, 19.925], [9.022, 4.422, 14.851], [3.969, 1.914, 20.023], [6.077, 3.638, 23.309], [6.476, 3.337, 18.574], [2.669, 2.113, 16.535], [7.224, 5.388, 23.739], [9.609, 1.888, 16.487], [2.299, 3.634, 21.919], [10.04, 8.887, 23.694], [7.656, 9.03, 18.196], [6.883, 8.423, 16.52], [1.986, 1.88, 23.734], [3.59, 0.196, 18.207], [6.077, 7.138, 23.306], [3.628, 5.411, 20.18], [0.846, 3.351, 17.998], [4.711, 7.04, 19.555], [7.283, 5.348, 18.288], [6.082, 8.67, 19.413], [3.416, 1.883, 22.202], [7.227, 1.89, 23.744], [7.549, 0.14, 21.928], [4.847, 3.845, 19.659], [7.224, 8.89, 23.74], [3.415, 5.386, 22.202], [4.98, 10.445, 19.605], [2.296, 7.134, 21.915], [8.667, 8.889, 22.22], [0.894, 8.734, 19.359], [2.972, 5.937, 15.867], [0.942, 4.576, 15.96], [4.823, 0.137, 21.721], [10.044, 1.88, 23.69], [10.075, 0.127, 21.735], [10.08, 7.065, 19.491], [7.91, 1.952, 17.942], [6.799, 4.954, 16.2], [3.774, 0.451, 14.784], [7.35, 3.816, 15.133], [2.424, 2.814, 14.055], [10.13, 3.565, 16.495], [5.442, 6.876, 14.721], [4.126, 8.637, 16.455], [0.278, 6.799, 17.447], [4.319, 9.326, 14.814], [6.012, 9.295, 14.275], [3.061, 7.012, 18.209], [10.317, 0.24, 16.524], [1.081, 0.278, 17.866], [9.616, 9.055, 16.276], [1.587, 5.695, 14.781], [9.032, 0.119, 18.062], [6.552, 3.631, 13.585], [9.146, 6.121, 13.878], [8.019, 7.299, 14.407], [2.412, 1.395, 15.09], [4.377, 6.885, 16.396], [3.367, 3.809, 18.266]]}, "structure_after_r2SCAN": {"cell_angstrom": [10.5, 10.5, 29.0], "elements": "Si O O O O O Si O O O O O Si Si O Si O O O Si O O O Si O Si Si Si O O Si Si O Si Si Si O O O Si Si O Si O O Si O O O O O Si O Si O O O O Si O Si O Si O O O O O O O O O O O O O O O Hf Hf O O O O O Hf Hf Hf Hf O O O O O O O Hf O Hf Hf O Hf O Hf Hf O O O O O Hf O O O O O O Hf O O O Hf O O Hf Hf O Hf O O Hf O Hf Hf O Hf O O O O O O Hf Hf O O V O Al O O O Al O O Al O O Al O O Al O V Al O", "tags": "1101111100111111100001001000011101100010000010000010101010100010111001111112221212212121112122112122222122211121121221121211111222122122111222111111111111111111111111", "positions_angstrom": [[9.755, 2.589, 11.456], [1.395, 5.369, 13.077], [5.498, 1.942, 7.825], [5.425, 7.544, 11.894], [0.036, 6.827, 14.774], [3.65, 8.012, 9.932], [2.567, 6.93, 9.422], [2.69, 3.631, 11.561], [8.62, 5.064, 6.725], [3.021, 6.167, 8.032], [2.972, 1.13, 12.171], [7.016, 4.195, 11.057], [5.021, 8.509, 10.638], [0.084, 7.842, 16.104], [3.938, 5.646, 12.788], [6.674, 8.04, 14.938], [8.821, 3.98, 17.795], [2.45, 4.68, 5.822], [6.457, 4.384, 8.054], [3.416, 8.642, 6.286], [3.221, 0.674, 7.465], [8.215, 5.8, 9.353], [1.993, 8.897, 7.082], [6.089, 3.212, 7.003], [8.704, 5.959, 12.166], [8.752, 9.887, 7.347], [2.376, 6.126, 6.517], [6.188, 8.374, 7.837], [5.011, 3.895, 5.999], [3.88, 1.546, 9.898], [2.58, 5.183, 12.012], [4.369, 1.02, 11.329], [9.232, 0.253, 6.048], [8.385, 5.107, 10.828], [6.838, 2.966, 12.091], [0.744, 7.982, 7.609], [3.233, 3.182, 7.818], [9.786, 8.64, 7.52], [1.124, 7.624, 9.14], [7.53, 5.58, 7.841], [8.826, 3.444, 6.627], [0.48, 1.343, 7.665], [0.002, 1.269, 6.106], [3.533, 9.895, 5.256], [2.34, 5.926, 10.632], [3.462, 3.5, 6.219], [7.404, 2.807, 6.155], [4.726, 8.61, 7.22], [8.807, 0.345, 8.667], [3.287, 2.171, 5.312], [3.467, 8.188, 13.63], [3.953, 1.818, 8.367], [0.476, 2.37, 12.488], [2.821, 0.724, 5.859], [9.642, 4.057, 10.811], [9.991, 2.781, 5.699], [5.612, 1.954, 11.81], [9.069, 2.975, 8.169], [4.544, 7.088, 13.194], [6.768, 6.92, 7.419], [9.789, 1.638, 8.726], [0.836, 6.633, 6.679], [2.09, 2.461, 12.471], [7.237, 9.408, 7.173], [4.84, 9.997, 11.24], [10.254, 1.658, 10.242], [1.505, 8.588, 16.145], [3.229, 7.18, 5.605], [1.272, 0.677, 5.345], [8.304, 2.21, 12.13], [0.861, 0.584, 15.088], [6.137, 8.513, 9.459], [8.767, 5.285, 20.047], [8.26, 7.087, 18.319], [8.762, 2.003, 19.84], [9.932, 5.375, 23.658], [1.875, 5.381, 23.697], [7.443, 3.633, 21.889], [2.293, 1.915, 18.497], [0.727, 0.126, 23.278], [7.091, 2.384, 15.963], [9.97, 3.625, 21.7], [1.876, 8.875, 23.697], [8.822, 8.947, 20.025], [4.677, 5.387, 23.639], [10.258, 0.034, 19.583], [3.308, 8.88, 22.163], [10.078, 3.674, 19.619], [1.86, 5.224, 17.688], [3.533, 8.868, 19.991], [4.678, 1.886, 23.641], [0.759, 5.428, 19.462], [9.969, 7.127, 21.701], [4.718, 7.132, 21.68], [0.891, 1.789, 19.97], [6.464, 0.488, 18.455], [8.56, 5.383, 22.185], [5.346, 6.332, 17.692], [8.56, 1.883, 22.185], [0.728, 7.128, 23.28], [7.445, 7.135, 21.89], [5.968, 0.135, 23.272], [4.677, 8.884, 23.637], [2.384, 8.988, 17.866], [0.729, 3.627, 23.28], [2.189, 0.127, 21.879], [4.717, 3.63, 21.684], [6.026, 5.503, 19.897], [8.932, 4.42, 14.85], [3.867, 1.905, 19.992], [5.97, 3.634, 23.272], [6.395, 3.337, 18.563], [2.586, 2.107, 16.51], [7.117, 5.385, 23.702], [9.512, 1.891, 16.479], [2.192, 3.63, 21.882], [9.932, 8.883, 23.657], [7.542, 9.024, 18.178], [6.802, 8.4, 16.5], [1.879, 1.876, 23.697], [3.493, 0.19, 18.167], [5.97, 7.135, 23.269], [3.514, 5.399, 20.141], [0.748, 3.344, 17.976], [4.592, 7.035, 19.524], [7.178, 5.352, 18.266], [5.957, 8.66, 19.369], [3.309, 1.88, 22.165], [7.12, 1.886, 23.707], [7.441, 0.136, 21.891], [4.747, 3.838, 19.623], [7.117, 8.886, 23.703], [3.308, 5.382, 22.165], [4.867, 10.439, 19.57], [2.189, 7.13, 21.878], [8.559, 8.886, 22.183], [0.78, 8.738, 19.322], [2.879, 5.934, 15.842], [0.858, 4.559, 15.932], [4.716, 0.133, 21.684], [9.937, 1.877, 23.653], [9.968, 0.123, 21.698], [9.984, 7.064, 19.45], [7.803, 1.944, 17.906], [6.711, 4.97, 16.176], [3.682, 0.42, 14.767], [7.256, 3.816, 15.12], [2.408, 2.82, 14.025], [10.035, 3.566, 16.47], [5.371, 6.869, 14.704], [4.04, 8.624, 16.422], [0.182, 6.814, 17.406], [4.241, 9.303, 14.776], [5.939, 9.29, 14.26], [2.95, 7.011, 18.175], [10.221, 0.245, 16.476], [0.973, 0.278, 17.832], [9.536, 9.063, 16.207], [1.506, 5.675, 14.753], [8.923, 0.102, 18.016], [6.509, 3.664, 13.552], [9.063, 6.118, 13.859], [7.945, 7.297, 14.388], [2.343, 1.4, 15.056], [4.287, 6.875, 16.362], [3.267, 3.799, 18.237]]}, "run_times": ["melt and quench of 2 cells with the learned potential PET-MAD, 64 runs (166 atoms): 2,394 to 5,449 s each on 4 vCPUs (AMD EPYC, Intel Xeon).", "r²SCAN relaxation, 128 runs (166 atoms): 111 to 646 s each on 16 vCPUs (AMD EPYC, Intel Xeon).", "HSE06 single point, 4 runs (166 atoms): 408 to 1,117 s each on 16 vCPUs (AMD EPYC, Intel Xeon)."]}